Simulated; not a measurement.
{"formula": "K2LiNbO4", "space_group": "P2_1/c", "property": "orbital make-up of the electronic states", "method": {"name": "r²SCAN, with Löwdin's projections of the states", "program": "our DFT code", "known_error": "In our tests on 61 crystals, our DFT code and VASP agreed within 0.05 eV on a centre and 1 point on a share nine times in ten, but another choice of orbitals often changes a share by 10 to 60% of itself, and typically moves a centre by 0.1 eV, or by 0.3 for an early metal's d and 0.7 for a metal's p."}, "notes": ["Our DFT code projects the states on free atoms' orbitals, made orthogonal by Löwdin's method, and our own script averages over energy, so counts and shares are approximate.", "A shell's centre is the mean energy of the middle 80% of its filled states, over all its element's atoms, and its marks are the means around their 10% and 90% points. Its count includes its share of the bonds, so a formally empty shell has one too.", "What a shell has below the lowest energy that is counted, as in the 2s bands of N, O and F, is left out, so its count can be short.", "Energies are from the valence-band top, and states are counted down to −12 eV, or −17 for K 3p. A shell may have gaps between its marks, so its centre is a mean and needn't be a level. Weight in a distant band can pull a mark far out, and the centre too.", "The shares of the highest filled and the lowest empty state are means over any states that are degenerate with them. Those within 0.3 eV can differ, since a flatter band nearby can outweigh that state.", "The remaining notes are on the crystal's structure and ground state.", "In a wide-gap oxide of Ti, V, Nb, Ta, Mo or W, the gap in r²SCAN is typically 0 to 15% below the measured edge of absorption, by our tests."], "caution": "Some of these results are doubtful; see the notes after them.", "values": {"filled_shells": {"K 3p": {"electrons_per_atom": 6.0, "centre_eV": -11.53, "lower_mark_eV": -11.9, "upper_mark_eV": -11.3}, "Nb 4d": {"electrons_per_atom": 2.8, "centre_eV": -2.23, "lower_mark_eV": -2.6, "upper_mark_eV": -1.9}, "O 2p": {"electrons_per_atom": 5.0, "centre_eV": -1.07, "lower_mark_eV": -2.4, "upper_mark_eV": -0.1}}, "shares_within_0.3_eV_of_the_valence_band_top_percent": {"O 2p": 97, "the rest": 3}, "shares_within_0.3_eV_of_the_conduction_band_bottom_percent": {"Nb 4d": 5, "O 2p": 2, "the rest": 93}, "shares_of_the_highest_filled_state_percent": {"O 2p": 98, "the rest": 2}, "shares_of_the_lowest_empty_state_percent": {"Nb 4d": 3, "O 2p": 1, "the rest": 96}}, "structure": {"cell": {"a": 5.728, "b": 8.417, "c": 10.808, "beta": 87.95}, "sites": [["K", "4e", 0.2533, 0.0122, 0.3779], ["K", "4e", 0.2154, 0.2614, 0.6331], ["Li", "4e", 0.216, -0.0083, 0.8247], ["Nb", "4e", 0.2986, 0.7148, 0.5921], ["O", "4e", 0.1001, 0.5696, 0.6684], ["O", "4e", 0.2836, 0.6998, 0.4213], ["O", "4e", 0.2303, 0.5727, 0.1297], ["O", "4e", 0.3964, 0.18, 0.8641]], "relaxed_in": "r²SCAN", "starting_structure": "a calculated one from the Materials Project"}, "ground_state": {"method": "r²SCAN", "program": "our DFT code", "energy_above_hull_meV_per_atom": 18, "magnetic_order": "none"}, "notes_on_the_results": {"notes": ["The highest energy at which K 3p holds most of the states is −11.23 eV, and the next band begins 8.45 eV above that.", "The rest of the states lies in shells that aren't named, such as most elements' outer s, or in no orbital, as between the atoms. At the conduction-band bottom it is so large that the named shells are a poor description. Most metals' empty p shells aren't projected on, so their neighbours' counts and shares take in part of that weight.", "The remaining notes are on the crystal's structure and ground state.", "The crystal's relaxation moved far from the starting structure."]}, "run_times": {"this_property": ["Our DFT code, r²SCAN single point with density of states (32 atoms, 45 k-points, 350-point k-mesh for the density of states): 59 s on 16 vCPUs (Intel Xeon)."]}}